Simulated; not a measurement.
{"material": "MnAs on AlN(000-1)", "family": "contacts to nitride semiconductors", "design": {"semiconductor": "AlN", "face": "(000-1)", "contact": "MnAs"}, "method": "Our DFT code. The contact is strained by up to 7% to fit the semiconductor's face, in up to eight orientations. For each, the learned potential PET-MAD searches where the two crystals end and how their outer atoms lie. Cells are ranked by its interface energy plus its energy for straining 1 nm of the contact. The lowest four, of those within 0.4 J/m² of the lowest, are relaxed in r²SCAN with PAW at 480 eV. Each alternates semiconductor and contact, with no vacuum and two interfaces, which are searched separately. Unless the face is polar, its barrier is the mean of the two. The electrostatic potential in the semiconductor's middle places the bulk's HSE06 band edges against r²SCAN's Fermi level, and the result is the mean over the cells. A cell's k-mesh is shifted to leave out the zone's centre and its other high-symmetry points, so that r²SCAN's narrow gap holds the Fermi level back less. VASP supplied the edges' small steps from the k-mesh to the true extrema, and the valence edge's rise by spin–orbit coupling.", "check_against_measurements": {"summary": "This method failed its comparison with measurements on such contacts. Against published electron barriers of 13 contacts on GaN and AlN, it was 1.16 eV off (root mean square), though studies of n-type and p-type layers differ by more than that among themselves. Within one study, the difference between two contacts was 1.00 eV off, which is worse than the 0.42 eV of predicting none. AlGaN₂, BN, most compounds and interface energies are unchecked. That comparison came before the search was made to favour stoichiometric faces, and a rerun of most of its cases was still worse than predicting none. The calculated gaps of GaN and AlN are 3.15 and 5.61 eV, against a measured 3.43 (Liu et al., MRS Proceedings) and 6.02 (Physical Review B 82, 075208, 2010). So these values are this method's, and aren't known to be a real contact's.", "properties": {}}, "no_result": "1 of its 1 cells gave no result, as their electrons didn't reach self-consistency, their distances or energies were impossible, or their runs were lost.", "run_times": ["structure search with the learned potential PET-MAD (108 atoms): 778 s on 16 vCPUs (AMD EPYC)."]}